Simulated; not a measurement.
{"formula": "K3NiO2", "space_group": "P4_12_12", "property": "effective masses", "method": {"name": "r²SCAN without spin–orbit coupling or phonons, as the bare bands' conductivity masses, averaged over each edge's carriers at 300 K", "program": "The DFT code and BoltzTraP2 26.3.1"}, "notes": ["A carrier's mass is the harmonic mean over directions.", "The distance to the next band is the least at one k-point, among the states within 0.1 eV of the edge.", "A density-of-states mass is that of one band with both spins which would hold as many carriers.", "The moments are held in their order, which a real crystal may have lost at 300 K. Another order, even of nearly the same energy, can halve or double a heavy mass.", "Values are capped at 50 mₑ. A heavier mass is only rough, and the interpolation's noise can make it far too light.", "The remaining notes are on the crystal's structure and ground state.", "r²SCAN can choose the wrong magnetic order, or give one to a crystal that really has none."], "caution": "Some of these results are doubtful; see the notes after them.", "values": {"electron_mass_mₑ": 11, "electron_masses_by_direction_mₑ": {"in the ab plane": 8.2, "along c": 34}, "electron_density_of_states_mass_mₑ": 6.8, "effective_density_of_conduction_states_at_300_K_per_cm3": 4.5e+20, "conduction_bottom_at": "M", "distance_to_the_next_conduction_band_of_its_spin_eV": 0.0, "distance_to_the_conduction_bottom_of_the_other_spin_eV": 0.54, "hole_mass_mₑ": "over 50", "hole_masses_by_direction_mₑ": {"in the ab plane": "over 50", "along c": 39}, "hole_density_of_states_mass_mₑ": 17, "effective_density_of_valence_states_at_300_K_per_cm3": 1.8e+21, "valence_top_at": "Γ", "distance_to_the_next_valence_band_of_its_spin_eV": 0.0, "distance_to_the_valence_top_of_the_other_spin_eV": 0.5}, "structure": {"cell": {"a": 6.022, "c": 13.744}, "sites": [["K", "4a", 0.0568, 0.0568, 0], ["K", "8b", 0.0232, 0.4771, 0.6247], ["Ni", "4a", 0.5041, 0.5041, 0], ["O", "8b", 0.1987, 0.2116, 0.2382]], "relaxed_in": "r²SCAN", "starting_structure": "a measured one from the Crystallography Open Database"}, "ground_state": {"method": "r²SCAN", "program": "dft", "energy_above_hull_meV_per_atom": 0, "magnetic_order": "ferromagnetic", "kind_of_order_is_decided_in_this_method": false}, "notes_on_the_results": {"notes": ["Two bands of one spin meet at the conduction bottom, to within 5 meV.", "Holes, whose edge lies at Γ: 60 mₑ in the ab plane and 39.4 along c, with a harmonic mean of 51. Their density-of-states mass, that of one band with both spins which would hold as many carriers as all their valleys do, is 17.1 mₑ. At the edge's own wavevector, the next band of its spin lies 0.07 eV lower. Among the states within 0.1 eV of the edge, that vertical distance falls to zero. The other spin's edge lies about 0.50 eV lower.", "HSE06 puts the conduction bottom at Γ, so the electrons' masses may differ from these.", "The gap of these bands, 0.84 eV, is well under HSE06's, 2.69, but HSE06 can overstate the gaps of such compounds, so either may be the nearer.", "The remaining notes are on the crystal's structure and ground state.", "The magnetic order is undecided, since the lowest states are too close to rank with confidence.", "The gap depends on the order: in r²SCAN and on the same k-points, another state, with opposed spins and no net moment, has a gap that is 0.08 eV wider.", "Without a U, the gap in r²SCAN of a compound with moments on an open d shell can be several times too narrow."], "on_the_method": {"known_error": "We have no test on magnets or on bands as narrow as its electrons' and holes', whose masses depend strongly on the functional, and whose real carriers often hop as small polarons."}}, "run_times": {"this_property": ["r²SCAN single point with band energies, 4 runs (24 atoms, 108 k-points, spin-polarised): from 36 s (bands at 18 k-points) to 4.4 min (bands at 320 k-points) on 16 vCPUs (AMD EPYC), summing to 8.9 min.", "BoltzTraP2, band interpolation and Boltzmann transport (24 atoms, 9 bands, 81 irreducible k-points): 3 s on 4 vCPUs (AMD EPYC).", "Together these used 2.4 vCPU-hours."]}}